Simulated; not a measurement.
{"formula": "ZnPt3O6", "space_group": "Cmmm", "property": "point defect", "of": {"defect": "interstitial H"}, "method": {"name": "r²SCAN supercell at one k-point, searched from several starting structures in PBEsol, corrected for its size, and set against HSE06's band edges", "program": "VASP 6.6.1, with our DFT code for the band edges and the permittivity, and pydefect 0.10.1 for the correction", "known_error": "Hydrogen's levels were 0.07 eV from measured ones on average in eight semiconductors; formation energies were 0.5 eV off for Schottky and Frenkel pairs, nearly all in halides, and a like calculation of neutral oxygen vacancies was 0.8 eV off."}, "notes": ["Charges from +1 to −1 were calculated, in a supercell of 80 atoms whose images lie 9.5 Å apart. There, at one mean-value k-point, away from Γ, VASP relaxed 13 defect structures with PBEsol, and then, with r²SCAN, the best at each charge that the defect held. A relaxation stops, often at its first step in the second functional, once it is predicted to gain under 4 meV more in the first or 8 meV in the second, and that gain is counted. One that runs out of steps may have up to 50 meV left. The size correction (after Kumagai and Oba) uses a static permittivity of 13.4 to 19.5 by axis.", "This method can miss carriers that trap themselves on low-spin Co in its oxides, so it may miss one on Pt here, and a shallow level may in truth be deep.", "Steam and hydrogen's other gaseous compounds are counted only as solids at 0 K, so in a crystal that hydrogen reduces easily the true formation energy is higher.", "Only its likeliest places were calculated, so a lower one may have been missed. Only the nearest neighbours are listed, so longer bonds may be left out.", "The remaining notes are on the crystal's structure and ground state.", "The gap of an oxide of Zn, Cd, In or tetravalent Sn in r²SCAN is often half the real one."], "caution": "Some of these results are doubtful; see the notes after them.", "structure": {"cell": {"a": 7.112, "b": 9.937, "c": 3.173}, "sites": [["Zn", "2a", 0, 0, 0], ["Pt", "2b", 0.5, 0, 0], ["Pt", "4f", 0.25, 0.25, 0.5], ["O", "4j", 0, 0.1493, 0.5], ["O", "8p", 0.211, 0.3722, 0]], "relaxed_in": "r²SCAN", "starting_structure": "a calculated one from the Materials Project"}, "values": {"host_band_gap_eV": 1.23, "stable_charges": [1, 0], "transition_levels": [{"charges": "+1/0", "above_valence_band_eV": 1.19, "below_conduction_band_eV": 0.04, "kind": "shallow donor"}], "formation_energy_with_fermi_level_at_valence_band_top_eV": {"+1": 0.57, "0": 1.75}, "formation_energy_with_fermi_level_in_mid_gap_eV": 1.18, "growth_for_these_energies": {"chemical_potentials_from_elements_at_0_K_eV": {"H": -1.04}, "in_equilibrium_with": ["elemental Pt", "solid ZnO from the Materials Project", "solid Zn(OH)₂ from the Materials Project"]}}, "ground_state": {"method": "r²SCAN", "program": "our DFT code", "energy_above_hull_meV_per_atom": 0, "magnetic_order": "none"}, "notes_on_the_results": {"notes": ["Aligned by the mean electrostatic potential, HSE06's valence-band top lies 0.41 eV below r²SCAN's, and its conduction-band bottom 0.31 eV above r²SCAN's, whose gap is 0.50 eV with the supercell's settings. These values leave out spin–orbit coupling, which narrows the ground state's gap by 0.07 eV. Unless it is said below, a deep level stays put while those edges move, so its depth changes by that edge's shift.", "The level (+1/0) is shallow: no deeper state of its electron was found by a search that began in PBEsol, and a hydrogen-like model with a calculated band mass of 0.7 free-electron masses binds it by roughly 0.04 eV.", "At a charge of +1, it has 2 Pt at 1.68 Å.", "By these energies the crystal can't form from O₂ at 1000 K and 1 bar (−1.10 eV for O), so the growth that needs the least of that gas is taken, whether or not it is the best. From H₂ gas at 1000 K and 1 bar, whatever else that would form, H⁺ costs 0.23 eV with the Fermi level at the valence-band top.", "With the Fermi level at the valence-band top, the formation energy is 4.54 eV at a charge of −1. By these runs that charge is never stable, and in a larger cell the defect may not keep it."]}, "run_times": {"this_property": ["Our DFT code, r²SCAN single point (10 atoms, 105 k-points): 8 s on 4 vCPUs (AMD EPYC).", "Our DFT code, HSE06 single point with band energies (10 atoms, 150 k-points, bands at 4 k-points): 80 s on 16 vCPUs (AMD EPYC).", "Our DFT code, r²SCAN single point with band energies (10 atoms, 150 k-points, bands at 4 k-points): 10 s on 4 vCPUs (AMD EPYC).", "Our DFT code, r²SCAN DFPT Γ-point phonons, permittivity and Born charges with their ground state (10 atoms, 336 k-points, 1,344-point k-mesh for the density and further k-points of its own for the field's response): 2.2 min on 16 vCPUs (AMD EPYC).", "pydefect, finite-size charge corrections, 13 runs: 2 s each on 4 vCPUs (AMD EPYC), summing to 26 s.", "Its runs, timed or not, include those on the perfect crystal, and any on an element, but not those behind its hull of competing phases."]}}